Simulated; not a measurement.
{"formula": "Ti6Sn2ON", "space_group": "C2/m", "property": "Bader charges", "method": {"name": "r²SCAN, with Bader's analysis of the density", "program": "our DFT code", "known_error": "In our tests on over 100 crystals, our DFT code's and VASP's mean charges of an element differed by 0.01 e in the median, and by about 0.3 e at most, in perchlorates, where our DFT code's match a calculation with all the electrons."}, "notes": ["Sites are numbered by element in the order of the structure's list, and are given only where an element's atoms differ by 0.05 e or more.", "A Bader charge is not an oxidation state: in a salt it's usually smaller, and in an alloy it also counts how the atoms share the space.", "Our own script averages the atoms' charges, and gives any maximum of the density on a bond between two like atoms of a non-metal or metalloid to those atoms.", "Electrons between the atoms, as in an electride, count as an atom's unless the density has a maximum there.", "The values leave out spin–orbit coupling."], "caution": "The crystal's structure or ground state is in some doubt; see the notes after the results.", "values": {"mean_charges_e": {"Ti": 1.12, "Sn": -1.66, "O": -1.5, "N": -1.94}, "charges_of_unlike_sites_e": {"Ti1": 1.18, "Ti2": 1.1}, "mean_basin_volumes_Å3": {"Ti": 11.6, "Sn": 27.8, "O": 10.7, "N": 11.8}}, "structure": {"cell": {"a": 10.288, "b": 5.655, "c": 6.571, "beta": 129.5}, "sites": [["Ti", "4i", 0.2513, 0, 0.1953], ["Ti", "8j", 0.0448, 0.2535, 0.2991], ["Sn", "4i", 0.2499, 0, 0.7801], ["O", "2a", 0, 0, 0], ["N", "2d", 0, 0.5, 0.5]], "relaxed_in": "r²SCAN", "starting_structure": "a calculated one from the Alexandria database"}, "ground_state": {"method": "r²SCAN", "program": "our DFT code", "energy_above_hull_meV_per_atom": 57, "magnetic_order": "antiferromagnetic", "kind_of_order_is_decided_in_this_method": false}, "notes_on_the_results": {"notes": ["The remaining notes are on the crystal's structure and ground state.", "DFT often gives a metal weak moments that the real one lacks, so this one's may not be real."]}, "run_times": {"this_property": ["Our DFT code, r²SCAN single point with Bader charges (20 atoms, 300 k-points, spin-polarised): 97 s on 16 vCPUs (AMD EPYC)."]}}